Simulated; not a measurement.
{"formula": "MnSn5Br12", "space_group": "C2/m", "property": "refractive index and optical absorption", "method": {"name": "r²SCAN+U+rVV10 by independent particles, moved to HSE06's gap, without excitons, local fields, phonons or spin–orbit coupling", "program": "dft", "known_error": "We have no test on magnets, and in our tests on 54 other crystals with direct gaps over 1.2 eV, it missed the refractive index measured below the gap by 3% on average."}, "notes": ["In a magnet one shift for all transitions is crude, and those within an ion's own shell, which colour many such crystals, are missing. Local fields would lower the index and the absorption most for light polarised perpendicular to its layers. In our tests on four layered semiconductors, that index less the one within the layers was 0.2 to 0.6 too high, so a large birefringence may be half the real one, and a small one many times too small or of the wrong sign.", "Spin–orbit coupling, which is left out, narrows the band gap by an estimated 0.06 eV, and may move the onsets by as much.", "The onsets share the error of HSE06's gap. We have no test on such magnets, and in our tests on 44 magnetic insulators of 3d metals HSE06 missed the measured gap by 0.7 eV on average.", "The remaining notes are on the crystal's structure and ground state.", "In our tests on five chlorides and bromides, the gap in r²SCAN with a U was up to 1.5 eV too narrow.", "r²SCAN+U+rVV10 can choose the wrong magnetic order, or give one to a crystal that really has none."], "caution": "The crystal's structure or ground state is in some doubt; see the notes after the results.", "values": {"refractive_index_at_long_wavelengths": 2.27, "electronic_permittivity": 5.17, "refractive_index_at_589_nm": 2.41, "refractive_index_at_589_nm_by_polarisation": {"perpendicular to the ab plane": 2.35, "along b": 2.45, "along a": 2.45}, "birefringence_at_long_wavelengths": 0.091, "birefringence_at_589_nm": 0.104, "abbe_number": 12, "onset_of_direct_absorption_at_1_per_μm_eV": 3.13, "onset_above_band_gap_eV": 0.22, "onset_of_direct_absorption_at_10_per_μm_eV": 3.65, "direct_absorption_at_589_nm_per_μm": 0, "efficiency_of_an_ideal_solar_cell_0.5_μm_thick_by_direct_absorption_percent": 3.3}, "structure": {"cell": {"a": 7.341, "b": 12.707, "c": 12.829, "beta": 78.95}, "sites": [["Mn", "2a", 0, 0, 0], ["Sn", "2d", 0, 0.5, 0.5], ["Sn", "4g", 0, 0.3333, 0], ["Sn", "4h", 0, 0.1663, 0.5], ["Br", "4i", 0.2158, 0, 0.3633], ["Br", "4i", 0.3454, 0, 0.8763], ["Br", "8j", 0.1108, 0.1523, 0.1236], ["Br", "8j", 0.2105, 0.3317, 0.3647]], "relaxed_in": "r²SCAN+U+rVV10 (U = 1.7 eV on Mn)", "starting_structure": "a calculated one from the Alexandria database"}, "ground_state": {"method": "r²SCAN+U+rVV10", "program": "dft", "energy_above_hull_meV_per_atom": 48, "magnetic_order": "ferromagnetic", "kind_of_order_is_decided_in_this_method": false}, "notes_on_the_results": {"notes": ["Every transition is moved up by 0.47 eV, which makes the least direct gap 2.95 eV, as in HSE06. The band gap in HSE06 is 2.92 eV, and without phonons nothing is absorbed between the two. The calculated cell is nearly 3 copies of a smaller one, whose bands it folds together, so the least direct gap here may be an indirect gap of that smaller cell.", "The transition across r²SCAN+U+rVV10's least direct gap, at Γ in this cell's folded zone, is weak: its Kane energy 2|p|²/m is 0.65 eV, as a mean over polarisations. That is summed over the 4 transitions within about 0.03 eV of the lowest. The first transition at that point whose mean Kane energy is 1 eV or more lies 1.32 eV higher.", "Some polarisation reaches 1 per μm at 3.03 eV, and at 3.54 eV all of them do, a spread of 0.51 eV. The first polarisation lies perpendicular to the ab plane and the last along b, 90° apart.", "Up to 10 eV, the mean ε₂, smoothed by 0.1 eV, has peaks of 11 at 5.4 eV, 7.7 at 6.6 eV and 2.3 at 8.6 eV.", "Sunlight (AM1.5G) offers 2.4 mA/cm² above the band gap of 2.92 eV, of which a film 500 nm thick on a mirror, with no reflection at its front, absorbs 1.4. With only the radiative loss of a perfect absorber with that gap, a film's efficiency would be 3.3%.", "The remaining notes are on the crystal's structure and ground state.", "The magnetic order is undecided, since the lowest states are too close to rank with confidence. The spins lie 7.3 Å or more apart and hardly couple, so they would be paramagnetic at all but the lowest temperatures."]}, "run_times": {"this_property": ["HSE06 single point with band energies (18 atoms, 12 k-points, bands at 5 k-points, spin-polarised): 73 s on 16 vCPUs (Intel Xeon).", "PBEsol+U single point (18 atoms, 9 k-points, spin-polarised): 11 s on 4 vCPUs (Intel Xeon).", "HSE06 single point (18 atoms, 12 k-points, spin-polarised): 44 s on 16 vCPUs (Intel Xeon).", "r²SCAN+U+rVV10 single point with independent-particle optics (18 atoms, 108 k-points, 194 bands, k·p interpolation between the k-points, spin-polarised): 3.2 min on 16 vCPUs (Intel Xeon).", "r²SCAN+U+rVV10 single point with independent-particle optics (18 atoms, 108 k-points, 1 k-point for the optics, 41 empty bands, spin-polarised): 2.3 min on 16 vCPUs (Intel Xeon).", "Together these used 2.0 vCPU-hours."]}}